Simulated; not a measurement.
{"formula": "Fr2UO2S2", "space_group": "C2/m", "property": "relaxed structure and formation energy", "method": {"name": "r²SCAN+rVV10", "program": "dft", "known_error": "On compounds of Pa to Cm in our tests, with or without rVV10, it missed over 50 measured formation enthalpies by 0.07 to 0.08 eV per atom and 147 volumes by 2.2% on average."}, "notes": ["DFT took every step of the relaxation. No distortion of lower symmetry was looked for, except any that an order of spins or orbitals brings, so the crystal may be unstable against one.", "The values with spin–orbit coupling rest on a further run, with no atom moved. All the others leave it out. With Pa to Cm we haven't tested the coupling's effect on the formation energy against measurement, and it can differ much between functionals and between programs.", "The hull is built from a list of measured and predicted phases of these elements, in the same method. Most of those were relaxed by a learned potential and then loosely by DFT, which in a few left the potential's cell as it was.", "Our list of phases has no other structure of this formula, so none was compared.", "Nearly all the compounds of Fr from which the hull is built are copies of like elements' compounds, so a missing competing phase is likelier than usual.", "Francium and uranium have no stable isotopes, so this crystal is radioactive.", "The gap in r²SCAN+rVV10 is typically 20 to 30% too narrow, by our tests.", "With spin–orbit coupling a gap in r²SCAN+rVV10 is usually too narrow, so it needn't be nearer the real one than the gap without."], "structure": {"cell": {"a": 13.663, "b": 4.139, "c": 7.924, "beta": 118.46}, "sites": [["Fr", "4i", 0.1751, 0, 0.686], ["U", "2a", 0, 0, 0], ["O", "4i", 0.1468, 0, 0.0607], ["S", "4i", 0.4617, 0, 0.7512]], "relaxed_in": "r²SCAN+rVV10", "before_relaxation": {"source": "a guess, made by putting other elements into another crystal's structure, with its cell estimated from like compounds, by learned potentials and a fit to DFT's volumes", "space_group": "C2/m", "cell": {"a": 13.951, "b": 4.208, "c": 8.039, "beta": 119.64}, "sites": [["Fr", "4i", 0.1747, 0, 0.6913], ["U", "2a", 0, 0, 0], ["O", "4i", 0.1482, 0, 0.0609], ["S", "4i", 0.4573, 0, 0.7458]]}}, "values": {"formation_energy_eV_per_atom": -2.281, "energy_above_hull_meV_per_atom": 0, "band_gap_eV": 1.65, "gap_is_direct": false, "least_direct_gap_eV": 1.68, "density_g_per_cm3": 6.58, "volume_Å3_per_atom": 28.14, "magnetic_order": "none", "formation_energy_with_spin_orbit_eV_per_atom": -2.302, "band_gap_with_spin_orbit_eV": 1.3, "least_direct_gap_with_spin_orbit_eV": 1.4, "dimensions_of_bonding": 3, "is_polar": false, "nearest_neighbours_Å": {"U–O": 1.83, "U–S": 2.73, "Fr–O": 3.09}, "neighbours": {"Fr": "3 O (2 at 3.09 and 1 at 3.17 Å) and 5 S (2 at 3.69, 1 at 3.70 and 2 at 3.81 Å)", "U": "2 O at 1.83 Å (180° apart) and 4 S at 2.73 Å [UO₂S₄ octahedron, uneven bonds, angles 81 to 99°]", "O": "1 U at 1.83 Å and 3 Fr (2 at 3.09 and 1 at 3.17 Å)", "S": "2 U at 2.73 Å (99° apart) and 5 Fr (2 at 3.69, 1 at 3.70 and 2 at 3.81 Å)"}, "lowest_mixture_of_other_formulas": [{"formula": "Fr2S2", "space_group": "P6_3/mmc", "share_of_atoms": 0.571, "formation_energy_eV_per_atom": -1.078, "structure_is_by_analogy": true}, {"formula": "UO2", "space_group": "Cmce", "share_of_atoms": 0.429, "formation_energy_eV_per_atom": -3.712, "structure_is_from": "our own calculations"}], "energy_above_that_mixture_meV_per_atom": -74}, "notes_on_the_results": {"notes": ["Through its 2 O and 4 S, U shares edges with 2 U. That count leaves out Fr.", "The formation energy is relative to bcc Fr (a calculated form, as the solid has never been made), α-U, O₂ molecules and orthorhombic S₈.", "The relaxed crystal is itself among the listed phases, one built by analogy with a form of Cs₂UO₂S₂.", "No moments survive from a start with parallel spins.", "The band gap is indirect, from Γ to the zone-boundary point k = (1, 0, 0). The least direct gap lies at Γ. Here k is in the reciprocal axes of the conventional cell."]}, "run_times": {"relaxation_and_ground_state": ["r²SCAN+rVV10 single point, 3 runs (7 atoms): from 28 s (36 k-points) to 95 s (48 k-points, spin-polarised) on 4 vCPUs (Intel Xeon), summing to 3.0 min.", "r²SCAN+rVV10 relaxation (7 atoms, 48 k-points, 8 steps): 3.6 min on 4 vCPUs (Intel Xeon).", "r²SCAN+rVV10 single point with band energies (7 atoms, 48 k-points, bands at 106 k-points): 8 s on 16 vCPUs (AMD EPYC).", "r²SCAN+rVV10 single point with band energies, 2 runs (7 atoms, 48 k-points): 42 s (bands at 11 k-points) and 43 s (bands at 29 k-points) on 4 vCPUs (Intel Xeon).", "r²SCAN+rVV10+SOC single point with band energies, 2 runs (7 atoms, 36 k-points): 47 s (bands at 10 k-points) and 63 s (with a search for the band edges over many further k-points) on 16 vCPUs.", "Together these used 64 vCPU-minutes."]}}